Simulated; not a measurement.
{"formula": "FeWN2", "space_group": "P6_3/mmc", "property": "phonon-limited electrical resistivity", "method": {"name": "An attempt at harmonic phonons and their coupling to each spin's electrons by linear response in PBEsol, without spin–orbit coupling", "program": "dft", "known_error": "It leaves out magnons and disorder of the spins, and in our tests it gave 0.24 to 0.79 times the measured resistivities of seven magnets that are ordered at 300 K, and Fe's current a polarisation of 21%, against 77% measured in a film (arXiv:2412.20531)."}, "notes": ["It's in PBEsol since we don't run r²SCAN's linear response on magnets.", "The remaining notes are on the crystal's structure and ground state.", "r²SCAN can give a metal moments that are too large, or that the real one lacks, and can choose the wrong order."], "structure": {"cell": {"a": 2.87, "c": 11.011}, "sites": [["Fe", "2a", 0, 0, 0], ["W", "2b", 0, 0, 0.25], ["N", "4f", "1/3", "2/3", 0.1316]], "relaxed_in": "r²SCAN", "starting_structure": "a calculated one from the Materials Project"}, "values": {"resistivity_300K_microohm_cm": null}, "ground_state": {"method": "r²SCAN", "program": "dft", "energy_above_hull_meV_per_atom": 0, "magnetic_order": "antiferromagnetic"}, "notes_on_the_results": {"notes": ["No value is given. In PBEsol it has an imaginary harmonic phonon, of 13.3i meV at q = (0.5, 0, 0) in the reciprocal axes of the cell that is given. In this magnetic order the crystal may distort, or be held by its atoms' own motion, or the functional may be wrong. In that phonon, Fe has 99% of the atoms' mean square displacement. That displacement is 99% in the plane of a and b. Of the mean square motion between Fe and its nearest neighbours (N), 27% is along the bonds and the rest across them. The run stops at the first phonon past about 2.5i meV, so any that it hadn't reached may be more strongly imaginary. For the linear response, the crystal was first relaxed again in PBEsol, where its volume is 4.3% smaller. The moments within its atoms' spheres are 23% below the ground state's."]}, "run_times": {"this_property": ["PBEsol single point, 2 runs (8 atoms, spin-polarised): 5 s (128 k-points) and 14 s (1,445 k-points) on 4 vCPUs (AMD EPYC).", "PBEsol relaxation (8 atoms, 676 k-points, spin-polarised, 7 steps): 8 s on 16 vCPUs (AMD EPYC).", "PBEsol DFPT electron–phonon coupling with its ground state and Boltzmann resistivity, stopped early after an imaginary phonon (8 atoms, 864 k-points, 32-point q-mesh, spin-polarised): 15 min on 60 vCPUs (Intel Xeon).", "Together these used 15 vCPU-hours."]}}